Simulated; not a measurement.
{"formula": "Y2Rh3Ir2B4", "space_group": "Fmmm", "property": "Bader charges", "method": {"name": "r²SCAN, with Bader's analysis of the density", "program": "our DFT code", "known_error": "In our tests on over 100 crystals, our DFT code's and VASP's mean charges of an element differed by 0.01 e in the median, and by about 0.3 e at most, in perchlorates, where our DFT code's match a calculation with all the electrons."}, "notes": ["A Bader charge is not an oxidation state: in a salt it's usually smaller, and in an alloy it also counts how the atoms share the space.", "Our own script averages the atoms' charges, and gives any maximum of the density on a bond between two like atoms of a non-metal or metalloid to those atoms.", "Electrons between the atoms, as in an electride, count as an atom's unless the density has a maximum there.", "The values leave out spin–orbit coupling."], "values": {"mean_charges_e": {"Y": 1.8, "Rh": -0.65, "Ir": -0.65, "B": -0.09}, "mean_basin_volumes_Å3": {"Y": 14.5, "Rh": 16.8, "Ir": 17.9, "B": 8.5}}, "structure": {"cell": {"a": 5.47, "b": 9.665, "c": 11.304}, "sites": [["Y", "8i", 0, 0, 0.3586], ["Rh", "4a", 0, 0, 0], ["Rh", "8f", 0.25, 0.25, 0.25], ["Ir", "8e", 0.25, 0.25, 0], ["B", "16m", 0, 0.1575, 0.1321]], "relaxed_in": "r²SCAN", "starting_structure": "a calculated one from the Open Quantum Materials Database"}, "ground_state": {"method": "r²SCAN", "program": "our DFT code", "energy_above_hull_meV_per_atom": 42, "magnetic_order": "none"}, "repeats": [{"of": "Bader's analysis", "report": ["The program critic2 divided VASP's r²SCAN density of our DFT code's structure among the atoms by Bader's method.", "Bader charges, in e, as each element's mean: Y +1.79, Rh −0.67, Ir −0.66 and B −0.06."]}], "run_times": {"this_property": ["Our DFT code, r²SCAN single point with Bader charges (11 atoms, 9×9×9 k-mesh): 16 s on 16 vCPUs (Intel Xeon)."]}}